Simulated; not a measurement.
{"formula": "SrYAgTe2Se", "space_group": "Cmcm", "property": "refractive index and optical absorption", "method": {"name": "r²SCAN+rVV10 by independent particles, moved to HSE06's gap, without excitons, local fields, phonons or spin–orbit coupling", "program": "dft", "known_error": "In our tests on 54 crystals with direct gaps over 1.2 eV, it missed the refractive index measured below the gap by 3% on average, while Abbe numbers were about a quarter too high, and absorption near the edge was often only half the measured."}, "notes": ["If p, d or f levels of Te form a band edge, spin–orbit coupling mixes them, which can brighten a weak or forbidden transition, though not one that parity forbids, and can shrink the spread between polarisations.", "The onsets share the error of HSE06's gap. In our tests on 80 compounds of Cu or Ag, HSE06 missed the measured gap by 0.35 eV on average, and was usually too narrow.", "Coordinates of k are in the reciprocal axes of the conventional cell.", "The remaining notes are on the crystal's structure and ground state.", "r²SCAN+rVV10 puts Cu's and Ag's filled d levels too high, so such a compound's gap is typically 0.6 to 1.1 eV too narrow, and can close.", "With spin–orbit coupling a gap in r²SCAN+rVV10 is usually too narrow, so it needn't be nearer the real one than the gap without."], "caution": "Some of these results are doubtful; see the notes after them.", "structure": {"cell": {"a": 4.375, "b": 14.471, "c": 10.811}, "sites": [["Ag", "4c", 0, 0.4767, 0.25], ["Sr", "4c", 0, 0.7384, 0.25], ["Y", "4a", 0, 0, 0], ["Te", "8f", 0, 0.3539, 0.0546], ["Se", "4c", 0, 0.0815, 0.25]], "relaxed_in": "r²SCAN+rVV10", "starting_structure": "a calculated one from the Open Quantum Materials Database"}, "values": {"refractive_index_at_long_wavelengths": 2.78, "electronic_permittivity": 7.75, "refractive_index_at_589_nm": 3.21, "refractive_index_at_589_nm_by_polarisation": {"along a": 3.31, "along b": 3.29, "along c": 3.03}, "birefringence_at_long_wavelengths": 0.079, "birefringence_at_589_nm": 0.278, "abbe_number": null, "onset_of_direct_absorption_at_1_per_μm_eV": 2.04, "onset_above_band_gap_eV": 0.45, "onset_of_direct_absorption_at_10_per_μm_eV": 2.84, "direct_absorption_at_589_nm_per_μm": 1.8, "efficiency_of_an_ideal_solar_cell_0.5_μm_thick_by_direct_absorption_percent": 16.3}, "ground_state": {"method": "r²SCAN+rVV10", "program": "dft", "energy_above_hull_meV_per_atom": 27, "magnetic_order": "none"}, "notes_on_the_results": {"notes": ["Every transition is moved up by 0.37 eV, which makes the least direct gap 1.94 eV, as in HSE06. The band gap in HSE06 is 1.58 eV, and without phonons nothing is absorbed between the two.", "The transition across r²SCAN+rVV10's least direct gap, at the zone-boundary point k = (0, 1, 0), is weak: its Kane energy 2|p|²/m is 0.09 eV, as a mean over polarisations (0.00 along a, 0.00 along b and 0.28 along c). The first transition at that point whose mean Kane energy is 1 eV or more lies 0.95 eV higher.", "Some polarisation reaches 1 per μm at 1.98 eV, and at 2.48 eV all of them do, a spread of 0.50 eV. By axis, it is first reached at 1.98 eV along a, 2.11 eV along b and 2.48 eV along c.", "Up to 9 eV, the mean ε₂, smoothed, has a peak of 12 at 4.8 eV.", "Light of 589 nm lies above the direct gap, so the index there is the real part of a complex one, which we haven't tested and which can change fast with the wavelength. The mean index rises by 0.2665 from 656 to 486 nm, for an Abbe number of 8.3, which doesn't count, since the crystal absorbs at or near those wavelengths.", "Sunlight (AM1.5G) offers 26.1 mA/cm² above the band gap of 1.58 eV, of which a film 500 nm thick on a mirror, with no reflection at its front, absorbs 13.9 by direct transitions. With only the radiative loss of a perfect absorber with that gap, a film's efficiency would be 16.3%. With so indirect a gap a real film also absorbs with a phonon's help, as silicon does, and could be far more efficient.", "Spin–orbit coupling, which is left out, narrows the least direct gap by 0.15 eV, and may move the onsets by as much."]}, "run_times": {"this_property": ["HSE06 single point (12 atoms, 48 k-points): 29 s on 16 vCPUs (AMD EPYC).", "r²SCAN+rVV10 single point with independent-particle optics, 2 runs (12 atoms, 81 k-points): 39 s (1 k-point for the optics, 43 empty bands) and 12 min (81 empty bands) on 4 vCPUs (AMD EPYC).", "Together these used 60 vCPU-minutes."]}}